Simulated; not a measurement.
{"formula": "BeO", "space_group": "P6_3mc", "property": "the optical frequencies, with the atoms that move in each", "method": {"name": "lattice dynamics at Γ, starting from the crystal as relaxed in vdW-DF3-opt2", "program": "VASP 6.6.1", "run_in": "vdW-DF3-opt2", "as_run": ["VASP calculated the vibrations at Γ from displacements in vdW-DF3-opt2, for the relaxed crystal."], "in_general": "The harmonic frequencies at the zone centre of the primitive cell are calculated in the ground state's own method and magnetic order, for a metal or an insulator. They leave out the longitudinal shift, anharmonicity and the rest of the zone, so they can't show that a crystal is stable. Against 15 or more crystals' measurements, r²SCAN's and HSE06's highest frequency was typically 2 or 3% off, more if soft. Our DFT code gives the force constants, or VASP the forces on displaced atoms, from which our own scripts take them. The scripts impose the crystal's symmetry and the acoustic sum rule, and find the modes."}, "notes": ["VASP calculated the vibrations at Γ from displacements in vdW-DF3-opt2, for the relaxed crystal."], "values": {"lowest_optical_vibration_at_Γ_in_cm⁻¹": 328, "highest_vibration_at_Γ_without_the_longitudinal_shift_in_cm⁻¹": 878}, "structure": {"cell": {"a": 2.701, "c": 4.389}, "sites": [["Be", "2b", "1/3", "2/3", 0], ["O", "2b", "1/3", "2/3", 0.3775]], "relaxed_in": "vdW-DF3-opt2", "starting_structure": "a measured one from the Crystallography Open Database"}, "notes_on_the_results": {"notes": ["Optical vibrations at Γ in cm⁻¹, each with the element that has the largest share of its kinetic energy: 328 (×2, 67% O), 694 (64% Be), 695 (×2, 67% Be), 709 (96% O), 733 (×2, 64% Be), 878 (96% Be). In a polar crystal these are the transverse frequencies.", "Each element's frequency in cm⁻¹, if one of its atoms moved in every primitive cell, all in step, with the other atoms held, as a root mean square over sites and directions: Be 642 and O 506. That leaves out the forces between an atom and its own copies, the nearest 2.7 Å away, so an atom that moved alone could be far faster. The root mean square of all the frequencies at Γ, with the three acoustic ones as zero, is 578 cm⁻¹."]}, "run_times": {"this_calculation": ["VASP, vdW-DF3-opt2 forces in one displaced cell for Γ phonons, 4 runs (4 atoms, 486 k-points): 17 to 22 s each on 16 vCPUs (AMD EPYC), summing to 75 s."]}}